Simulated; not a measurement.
{"material": "HfRu on CdTe(001)", "family": "metallic compounds on III–V and II–VI semiconductors", "design": {"semiconductor": "CdTe", "face": "(001)", "contact": "HfRu"}, "name": "HfRu on CdTe(001)", "semiconductor": "CdTe", "semiconductor_face": "(001)", "contact": "HfRu", "contact_structure": "relaxed from COD 1538250", "contact_space_group": "Pm-3m", "spin": "none, so any magnetic order is left out", "terminating_element": null, "segregated_element": null, "method": "Periodic cells of alternating semiconductor and contact, each with two interfaces and its own orientation of the contact, which takes the strain. The learned potential PET-MAD chose each cell's endings and arrangement. Our DFT code then relaxed all but the semiconductor's middle in r²SCAN (PAW, 480 eV). A barrier joins r²SCAN's Fermi level to the bulk's HSE06 band edges through the electrostatic potential in that middle, with spin–orbit coupling in the valence edge. It and the interface energy are means of the cell's two interfaces. The interface energy is against the bulk semiconductor and the strained contact, whose strain energy is the learned potential's, at the chemical potentials given, and against the pure element for any added atoms. A relaxation has settled once its forces are under 0.12 eV/Å and the next step promises under 0.03 eV, or once they are under 0.35 eV/Å and two steps have gained under 0.03 eV.", "check_against_measurements": {"summary": "This method failed its comparison with measurements on such contacts. Against 47 published barriers of cleanly laid contacts on III–V crystals, nearly all pure metals and two on an antimony-covered face, it was 0.30 eV off (root mean square), and 0.19 eV too low on average. The difference between two contacts on one crystal was 0.22 eV off, which is worse than the 0.17 eV of predicting none, though the difference between two semiconductors under one metal did beat that. These compounds, the ordered alloys and interface energies are unchecked. So these values are this method's, and aren't known to be a real contact's.", "properties": {}}, "notes": ["with one cell, the barrier is that of the arrangement found, and another search could give a different one", "every interface is clean and at 0 K; the search lets the outer 3 to 4 Å of each crystal mix, which for a reactive metal can take up most or all of the contact, as that may be only 11 Å thick", "the search is short and can miss the lowest arrangement, and the barriers have no image lowering or band bending", "the k-mesh is shifted to leave out the zone's centre, so states at a band's very edge aren't sampled; a negative barrier means that the Fermi level lies in the band, and its size is rough", "VASP supplied the band edges' small steps from the k-mesh to the true extrema, and the spin–orbit shift", "the comparison with measurements above has no II–VI crystal; in a separate one, electron barriers on ZnS, ZnTe and CdTe were nearly 0.4 eV too low"], "caution": "Some of these results are doubtful; see the notes after them.", "electron_barrier_eV": 1.0, "hole_barrier_eV": 0.24, "hse06_band_gap_eV": 1.24, "interface_energy_J_per_m2": 1.03, "values_are": "means over the cells", "cells_without_a_result": 0, "barrier_standard_error_eV": 0.47, "barrier_standard_error_is": "from the difference between a cell's two interfaces", "chemical_potentials_against_the_elements_eV": {"Cd": -0.57, "Te": -0.57, "Hf": -0.86, "Ru": -0.86}, "cells": [{"contact_face": "(100)", "contact_strains_percent": [1.5, 1.5], "area_angstrom2": 43.0, "formula": "Cd13Hf20Ru16Te17", "electron_barrier_eV": 1.0, "hole_barrier_eV": 0.24, "interface_energy_J_per_m2": 1.03, "rough_electron_barriers_at_the_semiconductors_upper_and_lower_faces_from_the_field_in_its_middle_eV": [1.47, 0.54], "k_mesh": [4, 4, 1], "largest_force_eV_per_angstrom": 0.035, "relaxation_settled": true, "thickest_mixed_layer_angstrom": 0.0, "contact_atoms": 36, "contact_atoms_over_3.6_angstrom_from_the_semiconductors": 26, "structure_from_the_learned_potential": {"lattice_angstrom": [[4.639, 4.639, 0.0], [-4.639, 4.639, 0.0], [-0.962, -0.495, 39.79]], "species": ["Hf", "Hf", "Hf", "Hf", "Ru", "Ru", "Ru", "Ru", "Hf", "Hf", "Hf", "Hf", "Te", "Te", "Te", "Cd", "Cd", "Te", "Te", "Cd", "Cd", "Te", "Te", "Cd", "Cd", "Te", "Te", "Cd", "Cd", "Te", "Te", "Cd", "Cd", "Te", "Te", "Cd", "Cd", "Te", "Te", "Cd", "Te", "Te", "Hf", "Hf", "Hf", "Hf", "Ru", "Ru", "Ru", "Ru", "Hf", "Hf", "Hf", "Hf", "Ru", "Ru", "Ru", "Ru", "Hf", "Hf", "Hf", "Hf", "Ru", "Ru", "Ru", "Ru"], "cartesian_positions_angstrom": [[-3.706, 5.166, -16.882], [-1.385, 2.846, -16.882], [0.936, 5.173, -16.867], [-1.381, 7.488, -16.863], [-1.399, 5.167, -15.288], [0.945, 2.866, -15.23], [0.935, 7.486, -15.211], [3.262, 5.165, -15.208], [-3.704, 5.264, -13.66], [-1.292, 2.854, -13.66], [0.94, 5.109, -13.602], [-1.468, 7.488, -13.582], [0.951, 7.534, -12.047], [-1.368, 5.111, -11.676], [2.207, 4.137, -11.159], [-0.169, 1.661, -10.974], [0.114, 4.712, -9.06], [-0.02, 2.123, -8.14], [0.037, 7.308, -8.272], [-2.42, 2.314, -6.537], [2.448, 2.308, -6.57], [-2.32, 4.639, -4.92], [2.32, 4.639, -4.92], [4.639, 4.639, -3.28], [0.0, 4.639, -3.28], [0.0, 2.32, -1.64], [0.0, 6.959, -1.64], [2.32, 6.959, 0.0], [2.32, 2.32, 0.0], [-2.32, 4.639, 1.64], [2.32, 4.639, 1.64], [4.639, 4.639, 3.28], [0.0, 4.639, 3.28], [0.0, 2.32, 4.92], [0.0, 6.959, 4.92], [2.32, 6.954, 6.58], [2.322, 2.318, 6.578], [-2.635, 4.638, 8.23], [2.618, 4.636, 8.236], [-0.009, 4.622, 8.709], [-0.013, 6.922, 11.199], [-0.014, 2.374, 11.203], [2.304, 2.334, 13.21], [4.619, 4.652, 13.211], [-0.016, 4.655, 13.219], [2.301, 6.978, 13.21], [2.299, 4.66, 14.702], [-2.338, 4.66, 14.704], [-0.022, 6.994, 14.882], [-0.022, 2.329, 14.876], [-0.023, 4.664, 16.47], [2.296, 2.345, 16.473], [2.296, 6.984, 16.471], [-0.024, 0.026, 16.474], [2.297, 4.665, 18.054], [-0.023, 6.984, 18.098], [-0.022, 2.346, 18.087], [-2.341, 4.665, 18.051], [2.293, 2.349, 19.696], [-0.024, 4.666, 19.695], [4.615, 4.671, 19.692], [2.298, 6.988, 19.692], [2.294, 4.668, 21.297], [-0.024, 6.988, 21.325], [-0.023, 2.351, 21.306], [-2.343, 4.669, 21.288]]}, "structure_relaxed_in_r2scan": {"lattice_angstrom": [[4.639, 4.639, 0.0], [-4.639, 4.639, 0.0], [-0.957, -0.523, 39.755]], "species": ["Hf", "Hf", "Hf", "Hf", "Ru", "Ru", "Ru", "Ru", "Hf", "Hf", "Hf", "Hf", "Te", "Te", "Te", "Cd", "Cd", "Te", "Te", "Cd", "Cd", "Te", "Te", "Cd", "Cd", "Te", "Te", "Cd", "Cd", "Te", "Te", "Cd", "Cd", "Te", "Te", "Cd", "Cd", "Te", "Te", "Cd", "Te", "Te", "Hf", "Hf", "Hf", "Hf", "Ru", "Ru", "Ru", "Ru", "Hf", "Hf", "Hf", "Hf", "Ru", "Ru", "Ru", "Ru", "Hf", "Hf", "Hf", "Hf", "Ru", "Ru", "Ru", "Ru"], "cartesian_positions_angstrom": [[-3.7, 5.176, -16.897], [-1.382, 2.859, -16.896], [0.939, 5.189, -16.871], [-1.372, 7.499, -16.863], [-1.387, 5.177, -15.31], [0.946, 2.862, -15.265], [0.938, 7.5, -15.244], [3.261, 5.18, -15.258], [-3.706, 5.261, -13.7], [-1.281, 2.855, -13.696], [0.95, 5.128, -13.629], [-1.446, 7.498, -13.597], [0.989, 7.55, -12.002], [-1.368, 5.142, -11.759], [2.196, 4.135, -11.185], [-0.2, 1.652, -11.034], [0.096, 4.712, -9.052], [-0.045, 2.121, -8.179], [0.021, 7.297, -8.244], [-2.416, 2.312, -6.53], [2.41, 2.31, -6.564], [-2.32, 4.639, -4.92], [2.32, 4.639, -4.92], [4.639, 4.639, -3.28], [0.0, 4.639, -3.28], [0.0, 2.32, -1.64], [0.0, 6.959, -1.64], [2.32, 6.959, 0.0], [2.32, 2.32, 0.0], [-2.32, 4.639, 1.64], [2.32, 4.639, 1.64], [4.639, 4.639, 3.28], [0.0, 4.639, 3.28], [0.0, 2.32, 4.92], [0.0, 6.959, 4.92], [2.318, 6.961, 6.592], [2.321, 2.322, 6.592], [-2.631, 4.643, 8.247], [2.625, 4.643, 8.249], [-0.003, 4.627, 8.686], [-0.01, 6.921, 11.168], [-0.01, 2.387, 11.154], [2.306, 2.335, 13.204], [4.628, 4.656, 13.203], [-0.008, 4.649, 13.22], [2.313, 6.976, 13.203], [2.308, 4.658, 14.745], [-2.333, 4.658, 14.743], [-0.013, 6.99, 14.846], [-0.012, 2.331, 14.844], [-0.015, 4.659, 16.446], [2.306, 2.338, 16.445], [2.305, 6.978, 16.441], [-0.015, 0.019, 16.441], [2.306, 4.658, 18.03], [-0.014, 6.976, 18.062], [-0.014, 2.339, 18.055], [-2.335, 4.658, 18.028], [2.304, 2.341, 19.665], [-0.012, 4.657, 19.662], [4.627, 4.662, 19.653], [2.309, 6.98, 19.654], [2.305, 4.658, 21.26], [-0.014, 6.979, 21.279], [-0.012, 2.342, 21.265], [-2.33, 4.662, 21.246]]}}], "notes_on_the_results": {"notes": ["in cell 1 the two interfaces together are rich in the semiconductor's anions, as the search could choose among a face's endings and add atoms; a real contact with fewer to draw on could have another barrier", "the chemical potentials given are in the middle of the range that the two crystals allow; the search could add or remove atoms at those, as if from a reservoir, and the interface energy includes what that gained; had the two crystals been their only source, with pure elements left over, the same cells would give about 2.1 J/m², or less if those elements reacted in turn", "at hole barriers under −0.04 eV the Fermi level is inside r²SCAN's own valence band, whose holes may hold the barrier up", "the calculated gap is 0.2 to 0.4 eV narrower than the measured one"]}, "run_times": ["structure search with the learned potential PET-MAD, 2 runs (66 to 143 atoms): 437 to 704 s each on 16 vCPUs (AMD EPYC).", "r²SCAN relaxation in our DFT code (66 atoms): 152 s on 16 vCPUs (Intel Xeon).", "r²SCAN single point in our DFT code (66 atoms): 261 s on 16 vCPUs (AMD EPYC)."]}